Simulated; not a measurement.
{"formula": "CrFe3", "space_group": "Cmmm", "property": "orbital make-up of the electronic states", "method": {"name": "r²SCAN, with Löwdin's projections of the states", "program": "our DFT code", "known_error": "In our tests on 61 crystals, our DFT code and VASP agreed within 0.05 eV on a centre and 1 point on a share nine times in ten, but another choice of orbitals often changes a share by 10 to 60% of itself, and typically moves a centre by 0.1 eV, or by 0.3 for an early metal's d and 0.7 for a metal's p."}, "notes": ["Our DFT code projects the states on free atoms' orbitals, made orthogonal by Löwdin's method, and our own script averages over energy, so counts and shares are approximate.", "A shell's centre is the mean energy of the middle 80% of its filled states, over all its element's atoms, and its marks are the means around their 10% and 90% points. Its count includes its share of the bonds, so a formally empty shell has one too.", "Energies are from the Fermi level, and states are counted down to −12 eV, or −17 for Cr 3d. A shell may have gaps between its marks, so its centre is a mean and needn't be a level. Weight in a distant band can pull a mark far out, and the centre too.", "Densities of states are of both spins, and are converged to about 5%, except beside narrow peaks and in dips. Those at the Fermi level are averaged over about 0.1 eV, so beside a steep edge they take in its tail.", "The rest of the states lies in shells that aren't named, such as most elements' outer s, or in no orbital, as between the atoms. Most metals' empty p shells aren't projected on, so their neighbours' counts and shares take in part of that weight.", "The remaining notes are on the crystal's structure and ground state.", "r²SCAN puts the magnetic metals Cr, Fe and Co too low in energy beside many of their compounds, so one that has been made can seem unstable, most of all where that element is among its competing phases.", "r²SCAN can give a metal moments that are too large, or that the real one lacks, and can choose the wrong order."], "values": {"filled_shells": {"Cr 3d": {"electrons_per_atom": 5.2, "centre_eV": -2.23, "lower_mark_eV": -4.2, "upper_mark_eV": -0.6}, "Fe 3d": {"electrons_per_atom": 6.8, "centre_eV": -2.46, "lower_mark_eV": -4.5, "upper_mark_eV": -0.8}}, "states_at_the_fermi_level_per_eV_per_atom": 0.61, "mean_states_per_eV_per_atom_in_ranges_from_the_fermi_level": {"−1.5 to 0 eV": 1.34, "−0.3 to 0 eV": 0.72, "0 to 0.3 eV": 0.52, "0 to 1.5 eV": 0.83}, "shares_at_the_fermi_level_percent": {"Fe 3d": 52, "Cr 3d": 37, "the rest": 11}, "states_at_the_fermi_level_per_eV_per_atom_of_its_element": {"Cr 3d": 0.9, "Fe 3d": 0.42}}, "structure": {"cell": {"a": 2.861, "b": 3.986, "c": 8.071}, "sites": [["Cr", "2a", 0, 0, 0], ["Fe", "2d", 0, 0, 0.5], ["Fe", "4l", 0, 0.5, 0.2496]], "relaxed_in": "r²SCAN", "starting_structure": "a calculated one from the Alexandria database"}, "ground_state": {"method": "r²SCAN", "program": "our DFT code", "energy_above_hull_meV_per_atom": 120, "magnetic_order": "ferrimagnetic"}, "notes_on_the_results": {"notes": ["Within 1.5 eV of the Fermi level the density of states, per eV and atom and averaged over about 0.1 eV, is highest (2.00) at the lower end of that range. Within 1.5 eV of the Fermi level it is lowest (0.51) at +0.20 eV."]}, "run_times": {"this_property": ["Our DFT code, r²SCAN single point with density of states (4 atoms, 1,125 k-points, 6,272-point k-mesh for the density of states, spin-polarised): 24 s on 16 vCPUs (AMD EPYC)."]}}